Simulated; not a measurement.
{"stack_from_the_bottom_up": "TiN(001) | W(110)", "subject": "The electrical resistance and the adhesion of a clean, sharp join of two conductors, as at the floor of a via in a chip's wiring.", "series": ["Sharp joins of TiN and W (what changes is their faces or their orientation, and with those the strains of the match)", "Sharp joins with TiN(001) (what changes is the other conductor, and with it the match of the lattices)", "Sharp joins with W(110) (what changes is the other conductor, and with it the match of the lattices)"], "method": {"structure": "Plane-wave PAW r²SCAN in our DFT code, at 0 K, with a smooth cutoff centred on 510 eV and no spin–orbit coupling. The slab has 192 atoms and 107 Å², with vacuum beyond it and a dipole correction. Its crystals share one plane lattice, at which each bulk was relaxed along the normal. Each lead's outer planes keep that bulk's spacing, and the upper ones move as one block. The rest was relaxed with 8 k-points in the plane and 0.2 eV of Gaussian smearing, without spin.", "search": "The learned potentials PET-MAD-XS and PET-MAD proposed forms, in 585 relaxations and short anneals. Those varied each crystal's translation and twin, and the number of each lead's atoms at its face (by whole formula units), which come from or go to its bulk. 2 of 2 independent searches ended within 0.01 J/m² of PET-MAD's lowest. r²SCAN relaxed 7 forms, and the lowest that kept both leads' crystals whole is given. The faces, their terminations and orientation, and the repeat were chosen, and not searched. The interfaces were kept sharp, so mixing and reaction weren't tried.", "resistance": "Landauer transmission at zero bias between two semi-infinite perfect crystals, from plane-wave PAW DFT in our DFT code, in r²SCAN, PBEsol, LAK (the meta-GGA of Lebeda, Aschebrock and Kümmel) and PBEsol+SOC (with spin–orbit coupling), all on one structure. The junction's potential comes from a slab of 387 atoms, with about 15 Å or more of each crystal, k-points that span 38 Å or more, a Gaussian smearing of 0.1 eV and no search for lower electronic states. Each crystal's potential comes from a bulk run of its own. The plane waves fade out smoothly around 510 eV in r²SCAN, 480 eV in PBEsol, 570 eV in LAK and 480 eV in PBEsol+SOC. The conductance per area, G, is averaged over the electrons' energies at 300 K, with the atoms at rest, and is summed over 50 inequivalent k-points in r²SCAN, on a fixed mesh of 12×8. With G₁ and G₂ the perfect crystals' ballistic conductances, the specific resistance is 1/G − (1/G₁ + 1/G₂)/2, a formula that takes the arriving electrons' directions to be randomised. 1 fΩ m² is 10⁻¹⁵ Ω m².", "adhesion": "The work of adhesion parts two materials. A bare lead is left with a perfect, pure face, for which any atoms come from or go to its bulk. Each half keeps the stack's plane lattice, and was shaken and relaxed by r²SCAN, with no search for reconstructions. The energies are single points with 18 k-points and 0.15 eV of smearing, extrapolated to none, each with a search for lower electronic states, which tries other magnetic orders in r²SCAN only. PBEsol and RPBE use r²SCAN's structures, scaled evenly to their own mean volume of the two leads."}, "checks_and_errors": {"resistance": "This method missed its lab check. On sharp joins of 27 pairs of elemental metals, the main method differed from the resistances measured in cold, mostly sputtered multilayers by a factor of 1.8 on average, with 16 too high, and several off by over threefold. A magnet counted by a quarter of the sum of its two spins' resistances. Without the 4 pairs that mix most in those samples the mean factor was 1.6. Where two pairs' measurements differ by over 75%, it ordered them rightly 83% of the time. Through a layer of h-BN it was many orders of magnitude under the one measurement, whose transferred sheet may not have been in clean contact. We found no usable measurement for a conducting liner, a residue or a compound's join. As a second code, SIESTA with TBtrans repeated 88 of our smaller junctions in PBEsol, on the same structures and by the same formula. Of those, 53 had a liner or residue, and 81 were drawn at random. It gave no result on 2 more. It hadn't finished 2 more. Our DFT code's whole resistance differed from SIESTA's by a median 1.9%, and by at most 17%.", "adhesion": "Works of adhesion missed our lab check, on 12 similar pairs, nearly all with Cu. Clean cells at 0 K differed from the measurements, most of which were made hot, by 99% of their size on average (10 too high).", "our_tests_of_these_stacks": "In 12 stacks, longer leads with refined k-points moved the resistance by under 4%, but by 9% through graphene. In eight, denser k-points moved the work by under 1%. Relaxing 4 Å more of each lead moved the work by up to 3%, and the resistance by up to 4% in six joins and by 5, 9 and 21% through three crystalline films. In 12 joins drawn at random, a search of twice the effort from another seed found a form over 0.01 J/m² lower once, by 0.02 J/m². Another orientation can change both values far more. ", "limits": "A real join is often rough, mixed or contaminated. A small repeat has no widely spaced misfit dislocations, and fixes the crystals' orientation and strain."}, "layers_in_r²SCAN": {"lower TiN": {"crystal": "rock salt", "surface_cells": 12, "principal_strains_in_the_plane_percent": [1.3, -1.7], "strain_along_the_normal_percent": 0.1}, "upper W": {"crystal": "bcc", "surface_cells": 15, "principal_strains_in_the_plane_percent": [1.7, -1.2], "strain_along_the_normal_percent": -0.2, "least_angle_between_its_closest_rows_of_metal_atoms_and_those_of_the_crystal_below_deg": 8}, "atoms_added_to_the_lower_and_the_upper_lead's_perfect_face": [0, -3]}, "resistance": {"by_method": {"r²SCAN": {"specific_resistance_fOhm_m2": 1.61, "conductance_per_fOhm_m2": 0.373, "perfect_crystal's_ballistic_conductance_per_fOhm_m2": {"lower TiN": 1.12, "upper W": 0.805}, "percent_of_channels_reflected": {"lower TiN": 66.8, "upper W": 53.7}, "percent_that_must_reflect_for_want_of_a_channel_at_the_same_wavevector_of_this_cell": {"lower TiN": 31.0, "upper W": 3.0}, "change_in_the_resistance_on_every_other_k_point_percent": 1.1}, "PBEsol": {"specific_resistance_fOhm_m2": 1.54, "conductance_per_fOhm_m2": 0.3922, "perfect_crystal's_ballistic_conductance_per_fOhm_m2": {"lower TiN": 1.12, "upper W": 0.887}, "percent_of_channels_reflected": {"lower TiN": 64.9, "upper W": 55.8}, "percent_that_must_reflect_for_want_of_a_channel_at_the_same_wavevector_of_this_cell": {"lower TiN": 25.0, "upper W": 6.0}, "change_in_the_resistance_on_every_other_k_point_percent": 1.3}, "LAK": {"specific_resistance_fOhm_m2": 1.78, "conductance_per_fOhm_m2": 0.3402, "perfect_crystal's_ballistic_conductance_per_fOhm_m2": {"lower TiN": 1.13, "upper W": 0.701}, "percent_of_channels_reflected": {"lower TiN": 69.8, "upper W": 51.5}, "percent_that_must_reflect_for_want_of_a_channel_at_the_same_wavevector_of_this_cell": {"lower TiN": 39.0, "upper W": 1.0}, "change_in_the_resistance_on_every_other_k_point_percent": -1.7}, "PBEsol+SOC": {"specific_resistance_fOhm_m2": 1.65, "conductance_per_fOhm_m2": 0.3593, "perfect_crystal's_ballistic_conductance_per_fOhm_m2": {"lower TiN": 1.12, "upper W": 0.735}, "percent_of_channels_reflected": {"lower TiN": 67.8, "upper W": 51.1}, "percent_that_must_reflect_for_want_of_a_channel_at_the_same_wavevector_of_this_cell": {"lower TiN": 35.0, "upper W": 2.0}, "change_in_the_resistance_on_every_other_k_point_percent": -0.6}}, "range_across_methods_as_percent_of_their_mean": 14.8, "what_it_adds_to_a_via_of_10_by_10_nm_in_r²SCAN_ohm": 16.1, "specific_resistance_if_the_join_scattered_every_electron_at_random_from_r²SCAN's_leads_fOhm_m2": 1.07}, "adhesion": {"lower TiN | upper W": {"work_of_adhesion_J_m2": {"r²SCAN": 2.36, "PBEsol": 2.62, "RPBE": 1.8}, "work_functions_of_the_parted_faces_in_r²SCAN_eV": {"lower half": 2.76, "upper half": 4.84}}}, "with_copper_for_comparison": {"TiN(001) | Cu(111)": {"specific_resistance_fOhm_m2": {"r²SCAN": 1.51, "PBEsol": 1.48, "LAK": 1.51}, "work_of_adhesion_J_m2": {"r²SCAN": 1.32, "PBEsol": 1.43, "RPBE": 0.7}}, "Cu(111) | W(110)": {"specific_resistance_fOhm_m2": {"r²SCAN": 3.02, "PBEsol": 2.52, "LAK": 4.1, "PBEsol+SOC": 2.96}, "work_of_adhesion_J_m2": {"r²SCAN": 3.84, "PBEsol": 4.06, "RPBE": 3.1}}}, "bonds_and_charges_in_r²SCAN": {"lower TiN | upper W": {"spacing_of_the_two_first_layers_A": 2.09, "their_ranges_of_heights_A": [0.19, 0.09], "pairs_of_the_two_materials": {"N-W": {"shortest_A": 2.11, "within_2.59_A": {"per_nm2": 11.2, "mean_A": 2.14}}, "Ti-W": {"shortest_A": 2.66, "within_3.48_A": {"per_nm2": 44.9, "mean_A": 2.99}}}, "atoms_at_the_interface": {"lower TiN": {"N": {"atoms": 12, "mean_bader_charge_e": -1.8}, "Ti": {"atoms": 12, "mean_bader_charge_e": 1.68}}, "upper W": {"W": {"atoms": 12, "mean_bader_charge_e": 0.09}}}}, "the leads' deeper relaxed planes": {"lower TiN": {"N": {"atoms": 24, "mean_bader_charge_e": -1.81}, "Ti": {"atoms": 24, "mean_bader_charge_e": 1.84}}, "upper W": {"W": {"atoms": 30, "mean_bader_charge_e": 0.0}}}, "net_bader_charge_e_per_nm2": {"lower TiN": -1.0, "upper W": 1.0}}, "structure": {"about": "The relaxed slab. Its first 48 atoms and its next 30 are perfect crystal, which the lower and the upper lead continue.", "cell_A": [[8.3488, 0.0, 0.0], [-4.4031, 12.8169, 0.0], [0.0, 0.0, 33.0]], "atoms_A": [["N", 2.087, 0.0, 8.618], ["N", 4.136, 2.136, 8.618], ["N", 6.185, 4.272, 8.618], ["N", -0.114, 6.408, 8.618], ["N", 1.935, 8.545, 8.618], ["N", 3.984, 10.681, 8.618], ["N", -0.191, 10.681, 8.618], ["N", 6.262, 0.0, 8.618], ["N", -0.038, 2.136, 8.618], ["N", 2.011, 4.272, 8.618], ["N", 4.06, 6.408, 8.618], ["N", -2.24, 8.545, 8.618], ["Ti", 0.0, 0.0, 8.618], ["Ti", 2.049, 2.136, 8.618], ["Ti", 4.098, 4.272, 8.618], ["Ti", -2.202, 6.408, 8.618], ["Ti", -0.152, 8.545, 8.618], ["Ti", 1.897, 10.681, 8.618], ["Ti", -2.278, 10.681, 8.618], ["Ti", 4.174, 0.0, 8.618], ["Ti", 6.224, 2.136, 8.618], ["Ti", -0.076, 4.272, 8.618], ["Ti", 1.973, 6.408, 8.618], ["Ti", 4.022, 8.545, 8.618], ["N", 0.0, 0.0, 6.5], ["N", 2.049, 2.136, 6.5], ["N", 4.098, 4.272, 6.5], ["N", -2.202, 6.408, 6.5], ["N", -0.152, 8.545, 6.5], ["N", 1.897, 10.681, 6.5], ["N", -2.278, 10.681, 6.5], ["N", 4.174, 0.0, 6.5], ["N", 6.224, 2.136, 6.5], ["N", -0.076, 4.272, 6.5], ["N", 1.973, 6.408, 6.5], ["N", 4.022, 8.545, 6.5], ["Ti", 6.262, 0.0, 6.5], ["Ti", -0.038, 2.136, 6.5], ["Ti", 2.011, 4.272, 6.5], ["Ti", 4.06, 6.408, 6.5], ["Ti", -2.24, 8.545, 6.5], ["Ti", -0.191, 10.681, 6.5], ["Ti", 3.984, 10.681, 6.5], ["Ti", 2.087, 0.0, 6.5], ["Ti", 4.136, 2.136, 6.5], ["Ti", 6.185, 4.272, 6.5], ["Ti", -0.114, 6.408, 6.5], ["Ti", 1.935, 8.545, 6.5], ["W", 3.556, 3.852, 23.741], ["W", 5.752, 5.561, 23.741], ["W", -0.401, 7.269, 23.741], ["W", 1.795, 8.978, 23.741], ["W", 3.991, 10.687, 23.741], ["W", -2.162, 12.396, 23.741], ["W", 4.437, 1.288, 23.741], ["W", 6.633, 2.997, 23.741], ["W", 0.48, 4.706, 23.741], ["W", 2.676, 6.415, 23.741], ["W", 4.871, 8.124, 23.741], ["W", -1.282, 9.833, 23.741], ["W", 0.914, 11.542, 23.741], ["W", 7.513, 0.434, 23.741], ["W", 1.36, 2.143, 23.741], ["W", 2.018, 4.279, 25.978], ["W", 4.214, 5.988, 25.978], ["W", -1.939, 7.697, 25.978], ["W", 0.257, 9.406, 25.978], ["W", 2.453, 11.115, 25.978], ["W", 0.703, 0.007, 25.978], ["W", 2.899, 1.715, 25.978], ["W", 5.094, 3.424, 25.978], ["W", -1.059, 5.133, 25.978], ["W", 1.137, 6.842, 25.978], ["W", 3.333, 8.551, 25.978], ["W", -2.82, 10.26, 25.978], ["W", -0.624, 11.969, 25.978], ["W", 5.975, 0.861, 25.978], ["W", -0.178, 2.57, 25.978], ["N", 0.057, 0.017, 14.911], ["N", 2.104, 2.141, 15.027], ["N", 4.121, 4.27, 15.034], ["N", 6.107, 6.459, 14.911], ["N", -0.172, 8.601, 14.893], ["N", 1.92, 10.719, 14.887], ["N", -2.298, 10.645, 14.886], ["N", -0.206, 12.762, 14.893], ["N", 6.267, 2.088, 14.911], ["N", -0.095, 4.278, 15.034], ["N", 1.921, 6.407, 15.027], ["N", 3.968, 8.531, 14.911], ["Ti", 6.281, -0.012, 14.941], ["Ti", -0.02, 2.151, 15.074], ["Ti", 2.013, 4.274, 15.078], ["Ti", 4.045, 6.397, 15.073], ["Ti", -2.256, 8.559, 14.941], ["Ti", -0.189, 10.682, 14.893], ["Ti", 3.985, 10.682, 14.897], ["Ti", -2.278, 12.769, 14.898], ["Ti", 4.197, 2.083, 14.949], ["Ti", 6.187, 4.273, 14.927], ["Ti", -0.171, 6.465, 14.95], ["Ti", 1.9, 8.596, 14.897], ["N", 6.278, 0.002, 12.822], ["N", -0.02, 2.145, 12.884], ["N", 2.012, 4.273, 12.934], ["N", 4.045, 6.402, 12.884], ["N", -2.254, 8.544, 12.822], ["N", -0.19, 10.682, 12.801], ["N", 3.985, 10.682, 12.81], ["N", 2.099, 0.007, 12.824], ["N", 4.144, 2.142, 12.856], ["N", 6.186, 4.273, 12.844], ["N", -0.12, 6.404, 12.856], ["N", 1.926, 8.539, 12.824], ["Ti", 4.182, -0.001, 12.843], ["Ti", 6.249, 2.124, 12.867], ["Ti", -0.07, 4.263, 12.92], ["Ti", 1.967, 6.388, 12.926], ["Ti", 4.003, 8.515, 12.864], ["Ti", -2.29, 10.668, 12.826], ["Ti", 1.911, 10.695, 12.826], ["Ti", 0.022, 0.032, 12.864], ["Ti", 2.057, 2.158, 12.925], ["Ti", 4.094, 4.283, 12.92], ["Ti", 6.124, 6.423, 12.868], ["Ti", -0.158, 8.548, 12.843], ["N", 4.179, 0.005, 10.734], ["N", 6.229, 2.139, 10.749], ["N", -0.074, 4.27, 10.767], ["N", 1.971, 6.4, 10.764], ["N", 4.019, 8.537, 10.742], ["N", -2.278, 10.681, 10.727], ["N", 1.898, 10.682, 10.727], ["N", 0.004, 0.008, 10.742], ["N", 2.052, 2.146, 10.764], ["N", 4.097, 4.276, 10.767], ["N", -2.206, 6.407, 10.749], ["N", -0.156, 8.54, 10.734], ["Ti", 2.091, 0.016, 10.716], ["Ti", 4.134, 2.154, 10.725], ["Ti", 6.186, 4.273, 10.722], ["Ti", -0.111, 6.392, 10.725], ["Ti", 1.932, 8.529, 10.717], ["Ti", 3.984, 10.681, 10.701], ["Ti", -0.19, 10.681, 10.698], ["Ti", 6.267, 0.01, 10.697], ["Ti", -0.027, 2.151, 10.704], ["Ti", 2.012, 4.273, 10.723], ["Ti", 4.05, 6.395, 10.704], ["Ti", -2.244, 8.535, 10.697], ["W", -0.635, 4.443, 17.098], ["W", 4.663, 4.106, 17.097], ["W", -2.199, 6.871, 17.056], ["W", 0.033, 8.922, 17.012], ["W", 2.175, 10.92, 17.005], ["W", 0.331, 0.023, 17.006], ["W", 2.551, 1.95, 17.078], ["W", 6.225, 1.678, 17.057], ["W", 1.479, 6.601, 17.079], ["W", 3.699, 8.527, 17.006], ["W", -2.55, 10.446, 17.005], ["W", -0.412, 12.443, 17.012], ["W", 6.574, 3.018, 19.285], ["W", 0.561, 4.717, 19.348], ["W", 2.821, 6.426, 19.272], ["W", 4.977, 8.138, 19.274], ["W", -1.245, 9.832, 19.248], ["W", 0.874, 11.54, 19.248], ["W", 7.404, 0.416, 19.274], ["W", 1.212, 2.128, 19.272], ["W", 3.471, 3.838, 19.349], ["W", 5.808, 5.536, 19.285], ["W", -0.331, 7.212, 19.259], ["W", 1.842, 8.937, 19.233], ["W", 3.989, 10.686, 19.225], ["W", -2.213, 12.434, 19.233], ["W", 4.363, 1.344, 19.26], ["W", 5.077, 3.43, 21.523], ["W", -1.042, 5.126, 21.523], ["W", 1.172, 6.851, 21.505], ["W", 3.358, 8.558, 21.486], ["W", -2.815, 10.268, 21.49], ["W", -0.65, 11.973, 21.488], ["W", 5.934, 0.86, 21.501], ["W", -0.207, 2.559, 21.525], ["W", 2.017, 4.278, 21.535], ["W", 4.241, 5.997, 21.525], ["W", -1.9, 7.696, 21.501], ["W", 0.281, 9.4, 21.488], ["W", 2.446, 11.105, 21.49], ["W", 0.676, -0.002, 21.486], ["W", 2.863, 1.705, 21.505]]}, "run_times": ["r²SCAN relaxation of a bulk crystal, in our DFT code, 2 runs (1 to 2 atoms): 4 to 6 s each on 8 vCPUs (AMD EPYC).", "r²SCAN relaxation of the bulk crystals on their common plane lattice, in our DFT code (2 atoms): 65 s on 16 vCPUs (Intel Xeon 6975P-C).", "search for the stack's forms with the learned potentials PET-MAD-XS and PET-MAD, 2 runs (192 atoms): 2,128 to 2,335 s each on 16 vCPUs (AMD EPYC).", "r²SCAN relaxation of the stack, in our DFT code, 7 runs (191 to 194 atoms): 27 to 48 s each on one H100.", "r²SCAN single point of a strained bulk crystal, in our DFT code (1 atoms): 51 s on 16 vCPUs (Intel Xeon 6975P-C).", "r²SCAN single point, in our DFT code (192 atoms): 98 s on one H100.", "r²SCAN relaxation of one of the parted halves, in our DFT code (120 atoms): 204 s on 32 vCPUs (AMD EPYC 9755).", "r²SCAN single point, in our DFT code (120 atoms): 985 s on 32 vCPUs (Intel Xeon).", "PBEsol relaxation of a bulk crystal, in our DFT code, 2 runs (1 to 2 atoms): 8 to 9 s each on 16 vCPUs (AMD EPYC).", "PBEsol single point, in our DFT code (120 atoms): 29 s on one H100.", "RPBE relaxation of a bulk crystal, in our DFT code, 2 runs (1 to 2 atoms): 7 to 12 s each on 16 vCPUs (AMD EPYC).", "RPBE single point, in our DFT code, 2 runs (120 to 192 atoms): 29 to 63 s each on one H100.", "r²SCAN relaxation of one of the parted halves, in our DFT code (75 atoms): 167 s on 16 vCPUs (Intel Xeon).", "r²SCAN single point, in our DFT code (75 atoms): 2,969 s on 16 vCPUs (Intel Xeon).", "PBEsol single point, in our DFT code, in which at least one calculation stopped for want of memory: 1,195 s on 16 vCPUs (Intel Xeon).", "PBEsol single point, in our DFT code, 2 runs (75 to 192 atoms): 239 to 1,082 s each on 32 vCPUs (AMD EPYC).", "RPBE single point, in our DFT code (75 atoms): 907 s on 16 vCPUs (Intel Xeon).", "RPBE single point, in our DFT code, in which at least one calculation stopped for want of memory: 464 s on 32 vCPUs (AMD EPYC).", "PBEsol single point of a strained bulk crystal, in our DFT code (1 atoms): 69 s on 16 vCPUs (Intel Xeon).", "RPBE single point of a strained bulk crystal, in our DFT code (1 atoms): 36 s on 16 vCPUs (Intel Xeon 6975P-C).", "r²SCAN transmission in our DFT code (387 atoms): 230 s on one H100.", "PBEsol transmission in our DFT code (387 atoms): 230 s on one H100.", "LAK transmission in our DFT code (387 atoms): 266 s on one H100.", "transmission in our DFT code, with no result as it ran out of memory: 206 s on one H100.", "PBEsol+SOC transmission in our DFT code, in which at least one calculation stopped for want of memory: 4 s on 32 vCPUs (AMD EPYC).", "PBEsol+SOC transmission in our DFT code (387 atoms): 1,689 s on one H100."]}